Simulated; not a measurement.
{"formula": "Pd6Zn5As", "space_group": "Immm", "property": "orbital make-up of the electronic states", "method": {"name": "r²SCAN, with Löwdin's projections of the states", "program": "our DFT code", "known_error": "In our tests on 61 crystals, our DFT code and VASP agreed within 0.05 eV on a centre and 1 point on a share nine times in ten, but another choice of orbitals often changes a share by 10 to 60% of itself, and typically moves a centre by 0.1 eV, or by 0.3 for an early metal's d and 0.7 for a metal's p."}, "notes": ["Our DFT code projects the states on free atoms' orbitals, made orthogonal by Löwdin's method, and our own script averages over energy, so counts and shares are approximate.", "A shell's centre is the mean energy of the middle 80% of its filled states, over all its element's atoms, and its marks are the means around their 10% and 90% points. Its count includes its share of the bonds, so a formally empty shell has one too.", "In our tests against measurement (in arXiv:1505.05245 and arXiv:2007.11150), r²SCAN put the d states of Zn and Cd 1.6 to 3.2 eV too high.", "Energies are from the Fermi level, and states are counted down to −12 eV, or −17 for Zn 3d, As 4s and As 4p. A shell may have gaps between its marks, so its centre is a mean and needn't be a level. Weight in a distant band can pull a mark far out, and the centre too.", "Densities of states are of both spins, and are converged to about 5%, except beside narrow peaks and in dips. Those at the Fermi level are averaged over about 0.1 eV, so beside a steep edge they take in its tail."], "caution": "Some of these results are doubtful; see the notes after them.", "structure": {"cell": {"a": 4.29, "b": 6.196, "c": 12.887}, "sites": [["Pd", "4g", 0, 0.2522, 0], ["Pd", "8l", 0, 0.2476, 0.3343], ["Zn", "2b", 0, 0.5, 0.5], ["Zn", "4i", 0, 0, 0.1658], ["Zn", "4j", 0.5, 0, 0.3253], ["As", "2c", 0.5, 0.5, 0]], "relaxed_in": "r²SCAN", "starting_structure": "a calculated one from the Alexandria database"}, "values": {"filled_shells": {"Pd 4d": {"electrons_per_atom": 9.5, "centre_eV": -3.35, "lower_mark_eV": -5.6, "upper_mark_eV": -1.9}, "Zn 3d": {"electrons_per_atom": 10.0, "centre_eV": -7.58, "lower_mark_eV": -7.9, "upper_mark_eV": -6.8}, "As 4s": {"electrons_per_atom": 1.7, "centre_eV": -11.65, "lower_mark_eV": -12.9, "upper_mark_eV": -2.7}, "As 4p": {"electrons_per_atom": 3.8, "centre_eV": -4.57, "lower_mark_eV": -7.5, "upper_mark_eV": -0.6}}, "states_at_the_fermi_level_per_eV_per_atom": 0.32, "mean_states_per_eV_per_atom_in_ranges_from_the_fermi_level": {"−1.5 to 0 eV": 0.33, "−0.3 to 0 eV": 0.38, "0 to 0.3 eV": 0.33, "0 to 1.5 eV": 0.3}, "shares_at_the_fermi_level_percent": {"Pd 4d": 35, "As 4p": 10, "As 4s": 3, "Zn 3d": 1, "the rest": 51}, "states_at_the_fermi_level_per_eV_per_atom_of_its_element": {"Pd 4d": 0.22, "Zn 3d": 0.006, "As 4s": 0.11, "As 4p": 0.4}}, "ground_state": {"method": "r²SCAN", "program": "our DFT code", "energy_above_hull_meV_per_atom": 67, "magnetic_order": "none"}, "notes_on_the_results": {"notes": ["Within 1.5 eV of the Fermi level the density of states, per eV and atom and averaged over about 0.1 eV, is highest (0.52) at −0.45 eV. It stays above half of that from −0.93 to +1.28 eV. Within 1.5 eV of the Fermi level it is lowest (0.19) at −1.30 eV.", "The rest of the states lies in shells that aren't named, such as most elements' outer s, or in no orbital, as between the atoms. At the Fermi level it is so large that the named shells are a poor description. Most metals' empty p shells aren't projected on, so their neighbours' counts and shares take in part of that weight."]}, "run_times": {"this_property": ["Our DFT code, r²SCAN single point with density of states (12 atoms, 9×9×9 k-mesh, 16×16×16 k-mesh for the density of states): 44 s on 16 vCPUs (AMD EPYC)."]}}